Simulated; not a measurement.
{"title": "Dissociative adsorption, on bare cubic TaN(100), distorted: SiCl₄ dissociates at its bond to Cl", "sort": "dissociative adsorption", "process": "Steps of this sort occur in chemical vapour and atomic layer deposition. These molecules and this surface are one of many combinations that were calculated for comparison, and need not be a working process.", "equation": "SiCl₄ → SiCl₃* + Cl*", "notation": "A star marks what is bound to the surface.", "surface": "bare cubic TaN(100), distorted", "molecules": ["SiCl₄, silicon tetrachloride"], "series": [{"series": "on several surfaces: SiCl₄ dissociates at its bond to Cl", "what_changes": "the surface", "here": "bare cubic TaN(100), distorted"}, {"series": "on bare cubic TaN(100), distorted: MCl₄ dissociates at its bond to Cl", "what_changes": "the central atom M", "here": "Si"}, {"series": "on bare cubic TaN(100), distorted: SiL₄ dissociates at its bond to L", "what_changes": "the ligand L", "here": "Cl"}, {"series": "on bare cubic TaN(100), distorted: a precursor of Si dissociates at its bond to Cl", "what_changes": "the rest of the precursor", "here": "SiCl₄"}], "method": {"slab": "The slab was cut from the bulk crystal, with 3 atomic layers. The lowest is held at the bulk's places. The best arrangements from annealing with the learned potential PET-MAD-S were at most 0.01 eV lower in DFT. The cell has r²SCAN+rVV10's own lattice constants. Real cubic TaN has vacancies. This perfect, thin slab distorts, which lifts one top N in four and lowers the energy by about 0.17 eV for each top Ta. That pattern is this cell's, not a measured one, and an adsorbate can change it. For this record DFT relaxed all but the 32 held atoms of the slab's 96 (Ta₄₈N₄₈), in a periodic cell of 12.41 by 12.41 Å at 90° (1.54 nm²) that is 22.5 Å high.", "dft": "Plane-wave PAW DFT in our DFT code, with a cutoff of 510 eV (around which the plane waves fade out), a 3×3 mesh of k-points centred on Γ, Gaussian smearing of 0.2 eV and a dipole correction. Each gas is one molecule in a box, at the same cutoff. Structures were converged on r²SCAN+rVV10's own forces, to 0.03 eV/Å unless a doubt says otherwise, by our optimiser, in which a learned potential only chooses the next point. Each energy is then a single point with a search for lower electronic states, magnetic ones included. The values in rev-vdW-DF2 and RPBE are such single points on r²SCAN+rVV10's structures, and not those methods' own minima or saddles. RPBE has no dispersion term, so can put a state that dispersion binds, as it does a large adsorbed molecule, far too high.", "search": "Paths were searched with the potential PET-MAD (PET-MAD-S 1.6, learned from r²SCAN without spin), with D3(BJ) added. From 18 choices of reacting atoms it relaxed 192 poses with the bonds half made, tried to climb from 37 of them to saddles, and drove the bonds from 20 other starts, and found 13 paths, repeats included. The choices were of these sorts: with the molecule's Si brought to an N atom bonded to five Ta, and its Cl to a Ta atom bonded to five N; over one Ta atom; with the molecule's Si brought to a Ta atom bonded to five N, and its Cl to a Ta atom bonded to five N; with only the ligand brought to a Ta atom bonded to five N. A second learned potential made 151 further searches for saddles and relaxed 200 poses of the adsorbed gas. 6 of the lowest paths were then tried in DFT. A path, or another reaction altogether, may exist.", "zero_point_terms": "They are harmonic, from the vibrations of 11 atoms at and around the reacting bonds, with all the others held. Each is for r²SCAN+rVV10's own states, and needn't suit a method whose value is between others.", "warnings": "The optimiser's points go through the program's interface for dynamics, which can warn of a trajectory's energy whenever the search jumps to an unrelated structure. A real change of electronic state at a given structure shows against its single point, and is then listed as a doubt."}, "known_errors": ["This sort of step missed our check against measurements. Against 10 barriers from the gas to the dissociation of H₂, CH₄ and NH₃ on elemental metals, derived from experiments, r²SCAN+rVV10 was off by 0.34 eV on average (55% of their mean size), and too low in 9. Of 24 differences over 0.3 eV between those cases, r²SCAN+rVV10 had the right sign in 24, and was off by 0.26 eV (35%) on average. Most of the references are for a rigid face, where ours relaxes. That of H₂ on Ru is on the way in from the gas, where ours is a later saddle. No precursor was checked.", "In 97 random steps of this kind, searched with one potential, a second search with twice the tries found a path more than 0.1 eV lower, or one with no barrier, in 16, where barriers averaged 0.9 eV. Three slower ones hadn't ended, and neither search can find a mechanism that wasn't among its routes.", "On our structures, mostly of non-metals, VASP's single points repeated 133 of r²SCAN+rVV10's barriers to 0.008 eV on average (1% of their mean size), and 159 reaction energies to 0.012 eV (1%). A finer k-mesh moved such values by under 0.01 eV on average (under 1%), and by 0.17 eV at most.", "This face's energies depend on the slab's thickness. Molecules and reactions weren't tested so. ", "Energies are electronic ones, extrapolated to no smearing, with no zero-point, thermal or entropy terms and no spin–orbit coupling. They hold for this slab and coverage, and the slab's size wasn't varied for this case."], "doubts": ["Some of these results are doubtful; see the notes after them."], "reacting_bonds": {"where_the_product's_search_began": "with only the ligand brought to a Ta atom bonded to five N", "bonds_to_break": ["Si97–Cl99"], "pairs_that_the_search_drew_together": ["Cl99–Ta75"]}, "outcome": "No path for this step was found, so the barrier is unknown. One search ended thus: “The search hadn't ended after 208 DFT calculations.” The surface after the step is the product that the potential put first, relaxed by DFT. The lowest product found is another.", "values": [{"quantity": "barrier", "definition": "No path was found.", "eV": null}, {"quantity": "adsorption energy", "definition": "The energy of the adsorbed complex less that of the reactants apart. It's negative where the gas binds. Only places near the reacting sites were searched. In that state Si97–Cl100 is already 29% longer than in the gas, so the molecule is partly split, and a whole one may bind far less.", "eV": null, "withheld_because": ["In the adsorbed complex all four Cl atoms are on Ta, 2.6 Å from Si, which is bonded to a surface N. So it's further split than the equation's product."]}, {"quantity": "reaction energy", "definition": "The energy of the surface after the step less that of the reactants apart. It's negative where the step releases energy.", "eV": {"r²SCAN+rVV10": -3.76, "rev-vdW-DF2": -3.24, "RPBE": -1.68}, "agreement": "The slab's 2 methods with dispersion agree on the sign, and span 0.52 eV, or 14% of r²SCAN+rVV10's value. RPBE, without dispersion, has the same sign as r²SCAN+rVV10.", "zero_point_term_to_add_eV": {"r²SCAN+rVV10": 0.01}}, {"quantity": "reaction energy to the lowest product found", "definition": "The same equation's energy, to the lowest product of a separate search over sites and conformers, which a learned potential proposed and DFT relaxed. No path to that product was calculated. This case's series take this value. Its route or site, before it relaxed: with only the ligand brought to a Ta atom bonded to five N. In it Ta75 is bonded to N87, N86, N90, N59, N91 and Cl99; Si97 is bonded to Cl98, Cl101, Cl100 and Ta71; Cl99 is bonded to Ta75.", "eV": {"r²SCAN+rVV10": -3.93, "rev-vdW-DF2": -3.61, "RPBE": -2.15}, "agreement": "The slab's 2 methods with dispersion agree on the sign, and span 0.32 eV, or 8% of r²SCAN+rVV10's value. RPBE, without dispersion, has the same sign as r²SCAN+rVV10."}], "notes": ["In rev-vdW-DF2 the atoms' moments differ much from r²SCAN+rVV10's in the surface before the step, the adsorbed complex and the surface after the step.", "In RPBE the atoms' moments differ much from r²SCAN+rVV10's in the surface before the step and the adsorbed complex."], "states": {"about": "All of these are r²SCAN+rVV10's, unless a key names another method. An atom's number is its place in the cell, and a bonded neighbour is any atom within about 1.3 times the sum of the covalent radii, which at a saddle can be a mere contact. Energies count from the surface before the step, with any arriving gas far away. Atoms' moments are Hirshfeld's. Where a molecule has no bound empty level, its LUMO is a state of its box. A d band's centre is taken from 10 eV below the Fermi level to 5 eV above. The dipole is the whole cell's, and is positive where its positive end is on top.", "in_order": [{"state": "the surface before the step", "is": "a minimum", "bonded_neighbours_Å": {"Ta75": "N59 2.12, N90 2.15, N91 2.19, N86 2.20, N87 2.38"}, "bader_charges_e": {"Ta75": 1.82}, "moments_muB": {"cell": 0.12, "Ta75": -0.02}, "work_function_eV": 3.34, "d_band_centres_from_the_fermi_level_eV": {"Ta75": -0.02}, "dipole_e_Å": 0.33}, {"state": "the arriving gas", "is": "a molecule of SiCl₄", "lengths_Å": {"Si97–Cl99": 2.02}, "bonded_neighbours_Å": {"Si97": "Cl101 2.02, Cl100 2.02, Cl99 2.02, Cl98 2.02", "Cl99": "Si97 2.02"}, "bader_charges_e": {"Si97": 3.03, "Cl99": -0.76}, "homo_lumo_gap_eV": {"r²SCAN+rVV10": 7.08}}, {"state": "the adsorbed complex", "is": "a minimum off the path, the lowest that was found with the gas whole, which may lie at another site", "energy_eV": -4.23, "lengths_Å": {"Si97–Cl99": 2.59, "Si97–N88": 1.84, "Cl100–Ta72": 2.47}, "bonded_neighbours_Å": {"Ta72": "N87 2.22, N88 2.25, N84 2.25, N56 2.27, N83 2.35, Cl100 2.47", "N88": "Si97 1.84, Ta73 2.24, Ta76 2.24, Ta72 2.25, Ta69 2.25", "Si97": "N88 1.84, Cl99 2.59, Cl98 2.59, Cl101 2.61, Cl100 2.61", "Cl99": "Ta73 2.47, Si97 2.59", "Cl100": "Ta72 2.47, Si97 2.61"}, "bader_charges_e": {"Ta72": 1.9, "N88": -1.86, "Si97": 1.43, "Cl99": -0.66, "Cl100": -0.66, "sum over the atoms from the gas": -1.19}, "moments_muB": {"cell": -0.26, "Ta72": 0.0, "N88": 0.0, "Si97": 0.0, "Cl99": 0.0, "Cl100": 0.0}, "work_function_eV": 4.32, "dipole_e_Å": -0.55, "other_bonds_since_the_reactants": "Ta69–Cl101, Ta72–Cl100, Ta73–Cl99, Ta76–Cl98 and N88–Si97 formed, and Ta41–N88 and Ta43–N86 parted"}, {"state": "the surface after the step", "is": "a minimum", "energy_eV": -3.76, "lengths_Å": {"Si97–Cl99": 3.82, "Cl99–Ta75": 2.4}, "bonded_neighbours_Å": {"Ta75": "N91 2.17, N87 2.20, N90 2.21, N59 2.27, N86 2.35, Cl99 2.40", "Si97": "Cl101 2.05, Cl98 2.21, Cl100 2.22, Ta76 2.60", "Cl99": "Ta75 2.40"}, "bader_charges_e": {"Ta75": 2.09, "Si97": 1.66, "Cl99": -0.67, "sum over the atoms from the gas": -1.26}, "moments_muB": {"cell": -0.98, "Ta75": -0.01, "Si97": 0.0, "Cl99": 0.0}, "work_function_eV": 3.98, "cell's_moment_by_method_muB": {"r²SCAN+rVV10": 1.0, "rev-vdW-DF2": 0.0, "RPBE": 0.7}, "dipole_e_Å": -0.21, "other_bonds_since_the_reactants": "Ta72–Cl98, Ta73–Cl100 and Ta76–Si97 formed"}]}, "structures": {"about": "Positions in Å of the reacting groups and the atoms that hold them, with the vacuum along +z. The slab is periodic in its plane, so two bonded atoms may be printed a cell apart. The minima and saddles are r²SCAN+rVV10's.", "the surface before the step": "N59 10.85 11.03 8.14; Ta72 7.63 13.84 10.24; Ta73 10.99 4.54 10.24; Ta75 10.99 10.74 10.24; Ta76 10.98 14.08 10.24; N86 9.32 9.31 10.35; N87 9.30 12.41 10.35; N90 12.44 9.31 10.92; N91 12.38 12.41 10.54", "the surface after the step": "N59 10.63 10.87 8.10; Ta72 7.72 13.87 10.25; Ta73 10.91 17.11 10.25; Ta75 10.96 10.91 10.35; Ta76 10.87 13.98 10.26; N86 9.28 9.27 10.32; N87 9.31 12.36 10.40; N90 12.46 9.29 10.35; N91 12.44 12.48 10.54; Si97 10.30 14.52 12.73; Cl98 8.11 14.23 12.88; Cl99 10.92 10.75 12.74; Cl100 10.58 16.72 12.87; Cl101 10.88 14.00 14.63"}, "notes_on_the_results": {"doubts": ["The program warned of the electronic state or energy of the lowest product (changed order, unconfirmed state).", "The program warned of the electronic state or energy of the adsorbed complex (changed order, unconfirmed state).", "The program warned of the electronic state or energy of the surface after the step (changed order)."]}, "run_times": ["search for the step's paths with the learned potential PET-MAD and D3(BJ) (101 atoms): 3,227 s on 16 vCPUs (AMD EPYC).", "first guesses at the step's saddles with the learned potential PET-MAD and D3(BJ) (101 atoms): 255 s on 16 vCPUs (AMD EPYC).", "searches for saddles and their ends with a learned potential, and not DFT, 3 runs (101 atoms): 15 to 547 s each on one shared H100.", "turning groups about their bonds, with no energies: 3 s on 4 vCPUs (AMD EPYC).", "relaxations with a learned potential, and not DFT, 2 runs (101 atoms): 21 to 35 s each on one shared H100.", "checks of the proposed structures with the learned potential PET-MAD and D3(BJ), 2 runs (101 atoms): 21 to 185 s each on 8 vCPUs (Intel Xeon).", "r²SCAN+rVV10 relaxation in our DFT code, with the learned potential PET-MAD choosing the steps (96 atoms): 618 s on 16 vCPUs (AMD EPYC).", "a run of our DFT code that needed more memory (96 atoms): 10,564 s on 16 vCPUs (AMD EPYC).", "r²SCAN+rVV10 single point in our DFT code, with a search for lower electronic states, 7 runs (96 to 101 atoms): 2,090 to 10,066 s each on 32 vCPUs (AMD EPYC, AMD EPYC 9755, Intel Xeon).", "r²SCAN+rVV10 relaxation of a molecule in our DFT code, with the learned potential PET-MAD choosing the steps (5 atoms): 17 s on 8 vCPUs (AMD EPYC).", "r²SCAN+rVV10 single point of a molecule in our DFT code, with a search for lower electronic states (5 atoms): 17 s on 8 vCPUs (AMD EPYC).", "r²SCAN+rVV10 search for saddles and their ends in our DFT code, with the learned potential PET-MAD choosing the steps (101 atoms): 55,469 s on 32 vCPUs (AMD EPYC).", "r²SCAN+rVV10 relaxation in our DFT code, with the learned potential PET-MAD choosing the steps, 6 runs (101 atoms): 4,888 to 11,971 s each on 32 vCPUs (AMD EPYC, AMD EPYC 9755, Intel Xeon).", "search for the lowest product with the learned potential PET-MAD and D3(BJ) (101 atoms): 245 s on 16 vCPUs (AMD EPYC).", "rev-vdW-DF2 single point in our DFT code, with a search for lower electronic states, 4 runs (96 to 101 atoms): 356 to 921 s each on 32 vCPUs (AMD EPYC, AMD EPYC 9755, Intel Xeon Platinum 8488C).", "RPBE single point in our DFT code, with a search for lower electronic states, 4 runs (96 to 101 atoms): 631 to 1,957 s each on 32 vCPUs (AMD EPYC, AMD EPYC 9755, Intel Xeon 6975P-C).", "rev-vdW-DF2 single point of a molecule in our DFT code, with a search for lower electronic states (5 atoms): 14 s on 8 vCPUs (AMD EPYC).", "RPBE single point of a molecule in our DFT code, with a search for lower electronic states (5 atoms): 7 s on 8 vCPUs (AMD EPYC).", "r²SCAN+rVV10 force constants by finite differences in our DFT code, 2 runs (101 atoms): 5,959 to 9,165 s each on 32 vCPUs (AMD EPYC, Intel Xeon).", "r²SCAN+rVV10 force constants by finite differences in our DFT code (5 atoms): 68 s on 8 vCPUs (AMD EPYC).", "r²SCAN+rVV10 force constants by finite differences in our DFT code (96 atoms): 3,233 s on 16 vCPUs (Intel Xeon 6975P-C)."]}